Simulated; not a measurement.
{"material": "amorphous SiO₂/largely crystalline HfO₂ with an oxide layer of 50% Mg and 50% Nb, at 10.9×10¹⁴ cations/cm²", "family": "thinner and thicker dipole layers between amorphous silica and largely crystalline hafnia", "design": {"dopant": "Mg", "codopant": "Nb", "share": 50, "cations": 12}, "added_cations_1e14_per_cm2": {"Mg": 5.44, "Nb": 5.44}, "method": "Learned potentials made this structure. NEP89 quenched the two films, and PET-MAD relaxed them, and then, with every mass set to 25 u, melted the middle of the stack at 5000 K, held it at 3200 K for 4.5 ps, cooled it to 1400 K in 9 ps and then to 100 K, and relaxed it. r²SCAN at 500 eV (PAW, Γ point, dipole correction) then relaxed it for up to 12 steps, towards 0.12 eV/Å. Atoms tagged 0 stayed where the potentials put them, and those tagged 2 moved as one body. The undoped stacks' and crystalline oxides' values were calculated beforehand in the DFT code, with the same PAW files. A threshold shift is the vacuum step of a blank, which is the same stack with a layer of HfO₂, less this stack's. The blank's layer has as many cations as this one. What HSE06 adds to the blank is taken from a blank with eight. No cell was tested for whether bonds still join the silica to the hafnia.", "check_against_measurements": "At this dose the method failed its check. With La, Al and Y, mean shifts from the blank were 0.37 V off, where predicting no shift gives 0.29, though the three came out in the measured order. From the stack with no layer, which wasn't the check's zero, they were 0.20 V off. The measured values were interpolated or scaled from other doses, and the other elements and quantities are unchecked at this one. Measured with Mg alone, in other stacks: −0.2 V (Ritzenthaler et al., ICICDT 2015) and −0.5 V (Sato et al., VLSI Symposium 2008), both at unknown doses. No measured shift was compared for Nb.", "limits": "There is no silicon channel, gate metal or fixed charge, and the layer was put at the interface by hand. The potentials have no explicit long-range electrostatics. PET-MAD's energies favour large dipoles more than r²SCAN's do, so it probably exaggerates differences between layers. The slab's free faces can set its gap. The melt's height is fixed by an assumed volume for each oxide, which the added thickness mostly repeats.", "note": "This is one small glass. Its step scatters from glass to glass by 0.6 to 1.2 V, depending on the layer, so only the mean of many is a prediction. A state's shares are as the DFT code divides it among the atoms, and another division would give other shares.", "zero_of_the_shifts": "The blank only adds HfO₂ to HfO₂, which should shift nothing, yet its vacuum step lies 0.41 ± 0.05 V from that of the stack with no layer, for an unknown cause. So the zero of these shifts is unsure by about that much, and those from the blank were mostly more negative than the measured ones. This layer's mean shift is negative from the blank and positive from the stack with no layer, so the calculation doesn't show which way it moves a threshold.", "threshold_shift_of_all_cells_V": {"mean": -0.16, "standard_error": 0.075, "cells": 128, "mean_from_the_stack_with_no_layer": 0.25}, "r2SCAN": {"vacuum_step_hafnia_less_silica_eV": -1.942, "slab_gap_eV": 2.115, "highest_filled_state_shares": {"O": 0.95, "Si": 0.03, "Hf": 0.0, "Nb": 0.0, "Mg": 0.02}, "lowest_empty_state_shares": {"O": 0.3, "Si": 0.01, "Hf": 0.01, "Nb": 0.69, "Mg": 0.0}, "threshold_shift_V": 0.148, "largest_force_left_eV_per_angstrom": 0.118, "dopants": {"Mg": {"effective_coordination_number": 4.26, "oxygen_bond_angstrom": 2.035, "share_of_its_oxygens_on_Si": 0.68, "share_of_its_oxygens_on_Hf": 0.27}, "Nb": {"effective_coordination_number": 4.76, "oxygen_bond_angstrom": 1.924, "share_of_its_oxygens_on_Si": 0.38, "share_of_its_oxygens_on_Hf": 0.35}}, "Si_O_Si_bridges": 35, "oxygens_on_one_Si": 26, "O_O_bonds": 0}, "structure_from_the_learned_potentials": {"cell_angstrom": [10.5, 10.5, 31.0], "elements": "O O O O O O O O O O Si O O Si O Si O Si Si Si O O Si O Si Si O O O O O O O O O Si Si Si Si O O O O Si Si Si Si O O O O O O Si O Si Si Si O Si Si O O O Si O O O O O O O O O Hf O O Hf O O O O Hf Hf O Hf Hf O O O O O O O Hf Hf Hf O O O Hf O O O O Hf O O O O O Hf Hf O O O O Hf O O O Hf Hf O O Hf Hf O O O Hf O Hf O O Hf Hf O Hf O Hf O O O O Nb Nb Nb Mg Nb O O O O O Mg Nb Mg O O O O O Mg Nb Mg Mg O O O O O O O O O O", "tags": "111111010110011001101100110001111110100000001100101011010100010101000000212212122222111121121111122112211112221212222211212122112222211111212211111111111111111111111111111111111", "positions_angstrom": [[3.032, 6.662, 13.1], [7.813, 5.357, 16.728], [8.039, 2.525, 12.694], [8.719, 10.06, 11.006], [9.832, 3.946, 11.06], [9.993, 10.31, 21.873], [4.453, 9.65, 7.219], [4.488, 0.544, 15.717], [8.537, 1.467, 6.77], [9.191, 6.397, 11.613], [1.649, 7.464, 13.659], [7.376, 3.233, 5.458], [0.946, 4.693, 7.459], [2.799, 5.899, 11.586], [5.887, 0.205, 11.145], [6.876, 3.673, 9.381], [5.668, 2.308, 6.982], [9.986, 0.784, 20.541], [9.46, 3.278, 12.527], [7.638, 4.477, 6.498], [7.5, 4.746, 10.407], [6.981, 2.117, 9.884], [7.037, 1.801, 6.243], [3.736, 7.984, 9.278], [10.082, 2.439, 16.63], [9.971, 10.203, 10.064], [4.227, 7.091, 6.871], [0.634, 2.072, 7.051], [2.06, 8.692, 7.353], [6.348, 1.323, 14.016], [6.205, 2.988, 16.358], [4.251, 5.907, 10.862], [5.261, 9.578, 13.394], [1.69, 6.716, 10.851], [9.077, 4.594, 13.522], [10.15, 5.696, 7.483], [8.059, 6.666, 17.615], [1.544, 3.213, 7.789], [5.978, 0.838, 9.63], [6.539, 0.26, 5.866], [0.088, 8.867, 9.185], [5.784, 6.479, 8.848], [7.687, 3.846, 7.996], [4.573, 2.698, 8.108], [4.921, 9.472, 11.784], [4.904, 7.122, 10.046], [0.469, 8.68, 7.603], [9.09, 5.178, 6.358], [5.608, 8.129, 11.11], [5.279, 3.87, 9.023], [3.414, 9.636, 11.455], [10.352, 9.984, 6.827], [9.994, 0.879, 17.05], [5.651, 0.008, 14.669], [9.738, 0.863, 8.958], [9.478, 6.177, 13.204], [5.798, 6.813, 7.241], [9.058, 5.268, 10.445], [4.536, 1.378, 9.064], [9.944, 0.983, 7.357], [3.575, 8.362, 7.689], [6.751, 9.695, 15.557], [6.461, 5.6, 6.412], [3.126, 5.347, 15.589], [6.073, 9.755, 7.082], [3.32, 2.822, 14.382], [9.519, 5.755, 8.976], [6.605, 8.215, 6.93], [3.15, 3.108, 7.448], [6.627, 10.364, 8.498], [1.504, 2.949, 9.376], [10.481, 7.232, 7.086], [4.574, 1.072, 23.725], [4.441, 7.481, 19.883], [1.072, 7.793, 25.115], [1.069, 9.047, 23.532], [5.548, 10.267, 18.571], [6.321, 5.208, 24.014], [2.827, 10.106, 21.771], [1.074, 6.321, 23.727], [6.32, 3.834, 25.485], [8.068, 9.049, 23.532], [9.821, 5.21, 24.015], [4.574, 2.541, 25.116], [2.797, 5.002, 21.897], [1.32, 3.522, 21.487], [7.071, 3.113, 14.528], [6.16, 7.581, 21.706], [8.071, 6.324, 23.724], [4.911, 2.044, 19.644], [6.722, 6.972, 18.5], [1.075, 3.795, 23.535], [7.146, 1.777, 18.344], [2.938, 2.448, 21.608], [2.854, 6.175, 20.21], [4.454, 8.812, 21.472], [1.193, 8.882, 21.429], [2.823, 1.394, 25.542], [2.821, 3.834, 25.493], [8.165, 6.577, 20.657], [7.927, 3.585, 21.389], [9.817, 1.395, 25.542], [2.824, 6.645, 25.542], [6.351, 4.84, 21.893], [1.1, 7.394, 19.959], [5.173, 1.609, 17.697], [2.775, 7.612, 21.764], [6.321, 9.085, 25.49], [8.072, 1.077, 23.716], [4.572, 6.323, 23.723], [9.776, 4.701, 21.74], [9.819, 10.459, 24.015], [4.642, 3.3, 21.304], [6.32, 6.642, 25.542], [9.822, 6.645, 25.541], [4.578, 9.048, 23.53], [4.569, 3.796, 23.534], [2.821, 10.459, 24.015], [10.235, 9.058, 15.965], [0.529, 1.98, 20.572], [1.071, 1.072, 23.732], [6.111, 6.15, 20.224], [4.573, 7.793, 25.114], [9.974, 7.672, 21.711], [2.822, 9.086, 25.484], [8.072, 2.543, 25.111], [6.684, 0.744, 20.119], [6.425, 2.286, 21.614], [8.072, 3.801, 23.529], [6.326, 1.392, 25.539], [8.071, 7.793, 25.116], [9.82, 3.836, 25.486], [6.324, 10.456, 24.014], [7.423, 4.336, 19.56], [9.755, 3.353, 17.931], [7.788, 3.569, 17.703], [8.001, 8.444, 21.519], [7.964, 9.622, 19.988], [1.072, 2.544, 25.119], [6.098, 10.139, 21.798], [2.822, 5.206, 24.019], [9.817, 9.086, 25.487], [4.531, 7.885, 16.774], [0.145, 2.219, 12.709], [8.025, 8.06, 16.805], [8.62, 8.906, 15.068], [3.716, 4.562, 13.979], [0.619, 9.87, 17.566], [6.158, 8.73, 17.506], [2.629, 1.486, 15.641], [0.208, 10.123, 19.517], [2.691, 5.818, 18.099], [3.484, 2.597, 17.21], [8.628, 7.282, 14.064], [2.121, 7.841, 15.143], [0.344, 0.081, 13.031], [10.072, 6.235, 20.273], [1.068, 2.16, 10.945], [1.063, 4.877, 19.956], [4.516, 4.861, 19.982], [8.88, 10.225, 13.797], [9.46, 6.491, 18.471], [2.087, 0.364, 17.223], [1.782, 8.734, 10.954], [2.929, 7.152, 16.72], [2.262, 4.073, 17.339], [7.692, 0.588, 12.292], [1.608, 0.589, 14.51], [5.57, 4.404, 13.886], [2.754, 4.392, 12.267], [1.709, 8.327, 17.677], [0.514, 6.278, 13.687], [1.096, 2.838, 16.16], [8.589, 1.646, 20.554], [1.07, 8.702, 12.854], [0.773, 0.134, 10.975], [8.77, 2.782, 15.687]]}, "structure_after_r2SCAN": {"cell_angstrom": [10.5, 10.5, 31.0], "elements": "O O O O O O O O O O Si O O Si O Si O Si Si Si O O Si O Si Si O O O O O O O O O Si Si Si Si O O O O Si Si Si Si O O O O O O Si O Si Si Si O Si Si O O O Si O O O O O O O O O Hf O O Hf O O O O Hf Hf O Hf Hf O O O O O O O Hf Hf Hf O O O Hf O O O O Hf O O O O O Hf Hf O O O O Hf O O O Hf Hf O O Hf Hf O O O Hf O Hf O O Hf Hf O Hf O Hf O O O O Nb Nb Nb Mg Nb O O O O O Mg Nb Mg O O O O O Mg Nb Mg Mg O O O O O O O O O O", "tags": "111111010110011001101100110001111110100000001100101011010100010101000000212212122222111121121111122112211112221212222211212122112222211111212211111111111111111111111111111111111", "positions_angstrom": [[2.839, 6.325, 12.953], [7.525, 4.69, 16.375], [7.932, 2.386, 12.625], [9.034, 10.132, 11.206], [9.751, 3.865, 11.01], [9.553, 9.584, 21.628], [4.453, 9.65, 7.219], [4.327, 0.158, 15.454], [8.537, 1.467, 6.77], [9.175, 6.329, 11.596], [1.54, 7.236, 13.534], [7.376, 3.233, 5.458], [0.946, 4.693, 7.459], [2.685, 5.682, 11.379], [5.92, 0.094, 11.097], [6.876, 3.673, 9.381], [5.668, 2.308, 6.982], [9.603, 0.138, 20.362], [9.355, 3.136, 12.44], [7.638, 4.477, 6.498], [7.465, 4.759, 10.4], [6.972, 2.113, 9.884], [7.037, 1.801, 6.243], [3.736, 7.984, 9.278], [9.941, 1.992, 16.437], [10.13, 10.251, 10.053], [4.227, 7.091, 6.871], [0.634, 2.072, 7.051], [2.06, 8.692, 7.353], [6.322, 1.097, 13.941], [6.017, 2.504, 16.208], [4.195, 5.817, 10.795], [5.513, 9.282, 13.312], [1.633, 6.57, 10.643], [8.948, 4.432, 13.462], [10.15, 5.696, 7.483], [7.727, 5.999, 17.297], [1.544, 3.213, 7.789], [5.978, 0.838, 9.63], [6.539, 0.26, 5.866], [0.088, 8.867, 9.185], [5.784, 6.479, 8.848], [7.687, 3.846, 7.996], [4.573, 2.698, 8.108], [5.014, 9.314, 11.751], [4.869, 7.047, 10.025], [0.469, 8.68, 7.603], [9.09, 5.178, 6.358], [5.677, 7.993, 11.051], [5.279, 3.87, 9.023], [3.48, 9.442, 11.576], [10.352, 9.984, 6.827], [9.89, 0.403, 16.762], [5.671, -0.236, 14.59], [9.738, 0.863, 8.958], [9.352, 6.01, 13.174], [5.798, 6.813, 7.241], [9.041, 5.225, 10.418], [4.536, 1.378, 9.064], [9.944, 0.983, 7.357], [3.575, 8.362, 7.689], [6.688, 9.502, 15.622], [6.461, 5.6, 6.412], [2.916, 5.002, 15.347], [6.073, 9.755, 7.082], [3.069, 2.492, 14.107], [9.519, 5.755, 8.976], [6.605, 8.215, 6.93], [3.15, 3.108, 7.448], [6.627, 10.364, 8.498], [1.504, 2.949, 9.376], [10.481, 7.232, 7.086], [4.22, 0.365, 23.496], [4.126, 6.873, 19.634], [0.718, 7.086, 24.886], [0.715, 8.34, 23.303], [5.158, 9.728, 18.38], [5.966, 4.501, 23.785], [2.467, 9.431, 21.568], [0.72, 5.614, 23.498], [5.966, 3.126, 25.256], [7.714, 8.342, 23.303], [9.467, 4.503, 23.786], [4.219, 1.834, 24.887], [2.509, 4.338, 21.667], [0.989, 2.915, 21.254], [6.963, 2.954, 14.468], [5.813, 6.927, 21.484], [7.717, 5.617, 23.496], [4.621, 1.516, 19.39], [6.396, 6.228, 18.212], [0.72, 3.088, 23.306], [6.884, 1.15, 18.124], [2.588, 1.803, 21.283], [2.517, 5.553, 19.943], [4.121, 8.154, 21.234], [0.841, 8.211, 21.189], [2.469, 0.687, 25.313], [2.467, 3.128, 25.264], [7.815, 5.977, 20.407], [7.576, 2.907, 21.191], [9.463, 0.688, 25.313], [2.469, 5.938, 25.314], [6.01, 4.19, 21.659], [0.721, 6.802, 19.669], [4.908, 1.102, 17.453], [2.423, 6.946, 21.496], [5.967, 8.378, 25.261], [7.718, 0.37, 23.487], [4.218, 5.616, 23.494], [9.41, 4.069, 21.502], [9.465, 9.752, 23.786], [4.279, 2.699, 21.062], [5.966, 5.935, 25.312], [9.467, 5.938, 25.312], [4.223, 8.341, 23.301], [4.214, 3.089, 23.305], [2.467, 9.752, 23.786], [10.076, 8.493, 15.999], [0.094, 1.344, 20.569], [0.716, 0.364, 23.503], [5.788, 5.511, 19.978], [4.219, 7.086, 24.885], [9.633, 7.003, 21.476], [2.468, 8.379, 25.254], [7.717, 1.836, 24.882], [6.29, 0.128, 19.894], [6.046, 1.64, 21.412], [7.717, 3.094, 23.3], [5.972, 0.685, 25.31], [7.716, 7.086, 24.887], [9.466, 3.129, 25.257], [5.97, 9.749, 23.785], [7.117, 3.696, 19.373], [9.542, 2.741, 17.82], [7.577, 2.935, 17.567], [7.647, 7.821, 21.262], [7.505, 8.916, 19.662], [0.717, 1.838, 24.89], [5.774, 9.472, 21.576], [2.468, 4.5, 23.79], [9.462, 8.379, 25.258], [4.466, 7.397, 16.58], [0.056, 2.101, 12.637], [7.726, 7.453, 16.602], [8.452, 8.609, 15.075], [3.517, 4.23, 13.733], [0.522, 9.46, 17.4], [6.023, 8.212, 17.475], [2.45, 1.086, 15.38], [-0.116, 9.596, 19.295], [2.409, 5.396, 17.834], [3.341, 2.228, 16.892], [8.418, 7.063, 13.988], [2.092, 7.626, 14.997], [0.11, -0.182, 12.782], [9.717, 5.609, 20.015], [1.278, 2.21, 11.044], [0.745, 4.291, 19.751], [4.172, 4.256, 19.721], [8.772, 9.929, 13.847], [9.092, 5.749, 18.208], [1.96, 0.036, 17.004], [1.87, 8.619, 10.864], [2.812, 6.816, 16.557], [2.205, 3.755, 16.827], [7.654, 0.441, 12.343], [1.377, 0.21, 14.294], [5.353, 4.116, 13.748], [2.611, 4.116, 11.943], [1.754, 8.036, 17.627], [0.367, 6.107, 13.71], [0.918, 2.449, 15.928], [8.199, 0.966, 20.345], [0.999, 8.456, 12.679], [1.0, 0.124, 10.862], [8.635, 2.348, 15.515]]}, "run_times": ["melt and quench of 2 cells with the learned potential PET-MAD, 64 runs (177 atoms): 2,523 to 6,088 s each on 4 vCPUs (AMD EPYC, Intel Xeon).", "r²SCAN relaxation, 128 runs (177 atoms): 108 to 919 s each on 16 vCPUs (AMD EPYC, Intel Xeon).", "HSE06 single point, 4 runs (177 atoms): 481 to 632 s each on 16 vCPUs (AMD EPYC)."]}